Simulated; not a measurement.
{"formula": "SiP", "space_group": "Cmc2_1", "property": "relaxed structure and ground state", "method": {"name": "vdW-DF3-opt2", "program": "VASP 6.6.1", "in_general": "The crystal is relaxed with density functional theory in VASP, a plane-wave PAW code, using vdW-DF3-opt2, a nonlocal van der Waals functional, with spin. DFT starts from a learned potential's guess (PET-MAD or PET-OMat) where that lies near the starting structure, and from the starting structure too where the guess goes far. A few collinear magnetic orders are tried wherever a moment survives, and the relaxation keeps the starting symmetry unless such an order lowers it. All this is at 0 K, for perfectly ordered crystals, without zero-point energy, spin–orbit coupling or a Hubbard U. VASP gives the energies, forces and stresses, and our own optimiser moves the atoms and the cell, with the stress corrected for the finite cutoff."}, "structure": {"cell": {"a": 3.524, "b": 20.567, "c": 13.473}, "sites": [["Si", "4a", 0, 0.0601, 0], ["Si", "4a", 0, 0.171, 0.0425], ["Si", "4a", 0, 0.2018, 0.6161], ["Si", "4a", 0, 0.2045, 0.4421], ["Si", "4a", 0, 0.4327, 0.9266], ["Si", "4a", 0, 0.4354, 0.1008], ["P", "4a", 0, 0.0001, 0.645], ["P", "4a", 0, 0.1136, 0.3461], ["P", "4a", 0, 0.2312, 0.898], ["P", "4a", 0, 0.3105, 0.6472], ["P", "4a", 0, 0.3445, 0.1967], ["P", "4a", 0, 0.4587, 0.3954]], "relaxed_in": "vdW-DF3-opt2", "starting_structure": "a measured one from the Crystallography Open Database", "before_relaxation": {"space_group": "Cmc2_1", "cell": {"a": 3.526, "b": 20.563, "c": 13.666}, "sites": [["Si", "4a", 0, 0.06, 0], ["Si", "4a", 0, 0.1707, 0.0422], ["Si", "4a", 0, 0.2019, 0.6147], ["Si", "4a", 0, 0.2048, 0.443], ["Si", "4a", 0, 0.4326, 0.9279], ["Si", "4a", 0, 0.4358, 0.0994], ["P", "4a", 0, 0.0003, 0.6423], ["P", "4a", 0, 0.1138, 0.3497], ["P", "4a", 0, 0.231, 0.9001], ["P", "4a", 0, 0.3104, 0.6447], ["P", "4a", 0, 0.3445, 0.1928], ["P", "4a", 0, 0.4588, 0.3975]]}}, "values": {"volume_Å3_per_atom": 20.34, "density_g_per_cm3": 2.41, "formation_energy_eV_per_atom": -0.147, "band_gap_eV": 1.08, "least_direct_gap_eV": 1.27, "magnetic_order": "none"}, "measured": ["Measured at an unlisted temperature: a = 3.526 Å, b = 20.563 Å and c = 13.666 Å (Li et al., CrystEngComm, 2017; COD 7229436). The relaxed volume is 1.4% smaller. In the measured cell, the relaxed fractional coordinates put every atom within 0.06 Å of its measured place."], "notes_on_the_results": {"notes": ["Relaxed SiP: space group Cmc2_1, 24 atoms in the primitive cell, 20.34 Å³ per atom, 2.41 g/cm³", "Neighbours: Si1, Si2, Si3, Si4, Si5 and Si6 have 3 P at 2.27 to 2.31 Å and 1 Si at 2.35 Å [SiP₃, with angles of 101, 109 and 115°]. P1, P2, P3, P4, P5 and P6 have 3 Si at 2.27 to 2.31 Å.", "The strongest bonds, judged by their lengths, form layers, and the shortest contact between those is P–P at 3.56 Å.", "Formation energy: −0.147 eV per atom, from Si (space group Fd-3m) and black P (space group Cmce; measured enthalpies usually start from red P or else from white P, which lies higher).", "Magnetism: no moments survive from a start with parallel spins.", "Band gap (vdW-DF3-opt2): 1.08 eV, indirect, from a point near k = (0.05, 0, 0) to a point near k = (0.36, 0.93, 0). The least direct gap is 1.27 eV, at Γ. Here k is in the reciprocal axes of the conventional cell."]}, "run_times": {"this_calculation": ["VASP, vdW-DF3-opt2 single point (24 atoms, 10 k-points, spin-polarised, light settings): 57 s on 32 vCPUs (Intel Xeon).", "The learned potential PET-OMat, finite-difference Hessian to precondition DFT's relaxation, 3 runs (24 atoms): 11 to 12 s each on 4 vCPUs (Intel Xeon), summing to 35 s.", "VASP, vdW-DF3-opt2 relaxation, 3 runs (24 atoms): from 58 s (10 k-points, 3 steps) to 3.1 min (10 k-points, 7 steps) on 32 vCPUs, summing to 6.8 min.", "VASP, vdW-DF3-opt2 single point with band energies (24 atoms, 20 k-points, bands at 120 k-points): 3.4 min on 32 vCPUs (Intel Xeon).", "Together these used 6.0 vCPU-hours."]}}